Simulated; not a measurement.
{"formula": "LaOs2B2", "space_group": "Fddd", "property": "surface energy and work function", "of": {"face": "(0 1 0)", "termination": "B, with LaOs2 at 0.64 Å beneath it as cut"}, "method": {"name": "r²SCAN on a slab", "program": "dft", "known_error": "In our r²SCAN tests, work functions were 0.2 eV too low on average and up to 0.7 (37 faces of 16 crystals), and five elements' mean surface energies within 21% of measurement; compounds' are untested."}, "notes": ["The surface stress is rough: in our test on one face of a metal, it went from 0.8 to 1.9 N/m with the mesh and the thickness.", "The slab is bare and stoichiometric. A learned potential (PET-OMat) chose its cut and starting positions, from which r²SCAN relaxed it. A reconstruction may have been missed, and no other thickness was tried.", "The values leave out spin–orbit coupling."], "values": {"surface_energy_J_per_m2": 2.11, "work_function_eV": 3.96, "tensile_surface_stress_averaged_over_directions_N_per_m": 3.5, "outer_atoms_move_out_from_slab_middle_A": {"B": -0.29}}, "structure": {"origin_choice": 2, "cell": {"a": 6.581, "b": 9.183, "c": 10.181}, "sites": [["La", "8a", 0.125, 0.125, 0.125], ["Os", "16g", 0.125, 0.125, 0.4883], ["B", "16f", 0.125, 0.4442, 0.125]], "relaxed_in": "r²SCAN", "starting_structure": "a calculated one from the Materials Project", "slab": {"atoms": 30, "thickness_A": 13.8, "surface_cell": {"a": 6.06, "b": 6.06, "gamma": 114.2}}}, "ground_state": {"method": "r²SCAN", "program": "dft", "energy_above_hull_meV_per_atom": 0, "magnetic_order": "none"}, "notes_on_the_results": {"notes": ["The cut breaks 11.9 La–Os (3.05 Å), 11.9 Os–B (2.17 Å), 6.0 La–B (2.93 Å), 6.0 La–La (3.80 Å) and 6.0 Os–Os (2.83 Å) bonds per nm², for the two new faces together."]}, "run_times": {"this_property": ["The learned potential PET-OMat, first guess at the structure, which DFT may not use (10 atoms): 6 s on 4 vCPUs (AMD EPYC).", "The learned potential PET-OMat, screening and relaxations of candidate slabs, 3 runs (at most 112 atoms): from 49 s (1 face) to 3.2 min (13 faces) on 16 vCPUs (Intel Xeon), summing to 5.2 min.", "r²SCAN relaxation in a fixed cell, 3 runs (30 atoms, cell with vacuum): from 20 s (36 k-points, 7 steps) to 93 s (42 k-points, 7 steps) on 16 vCPUs, summing to 2.9 min.", "r²SCAN single point, 6 runs: from 11 s (10 atoms, 1,300 k-points) to 1.7 min (30 atoms, 90 k-points, cell with vacuum) on 16 vCPUs, summing to 5.0 min.", "Together these used 3.5 vCPU-hours.", "These runs were for 3 cuts of its faces together."]}}